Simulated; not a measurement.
{"material": "ZrO2 with Fe on 6.25% of the cation sites and compensating vacancies on 1.56% of the O sites, stress-free", "series": ["ZrO2 with 2 X on cation sites and 1 anion vacancy, in a cell of 32 formula units, stress-free: the element X changes", "Fluorite oxides with 2 Fe on cation sites and 1 anion vacancy, in a cell of 32 formula units, stress-free: the host changes", "ZrO2 with 2n Fe on cation sites and n anion vacancies, in a cell of 32 formula units, stress-free: the number n changes"], "method": "Plane-wave PAW DFT in our DFT code, with static nuclei, in a neutral periodic cell of 32 formula units, Zr30Fe2O63. Structures were searched with the learned potential PET-MAD, which also proposed the steps, and relaxed on r²SCAN+rVV10's forces at the k-point (¼, ¼, ¼). Values in r²SCAN, PBEsol and LDA are each relaxed again in that functional, on its own lattice, and HSE06's are single points on the r²SCAN+rVV10 structures. Energies, gaps and charges are taken on four k-points that include Γ, after a search for lower electronic states, which also tries spin in the main method, and in the others if the gap is narrow. A gap is between the last filled and the first empty level there, a defect's included. The smooth cutoff is centred at 570 eV, or 510 eV in HSE06. The cell's edges are free and its angles held. The polar phase's long axis is a, its polar and spacer layers alternate along b, and its polar axis is c. Space groups are those of the pure oxides. The starting state was tested for a plateau by relaxing its atoms further, towards 0.001 eV/Å, and then its cell if they moved, and any fall of over 0.5 meV per formula unit was kept. The reversed states and any minimum on a route weren't tested so. The cations are in one fixed quasi-random arrangement. The moments of Fe start high and parallel, and there is no Hubbard U. The search for lower states seldom changes that order, though opposed moments can lie lower, and by unlike amounts in different structures. Coordinations are Hoppe's effective ones, with their weighted bond lengths. The dopants' and vacancies' sites aren't searched again in the reversed state, so it can differ in energy. Uniform reversal is a climbing elastic band on which the rows of anions along c are held in step, as is the ions' net shift along a and b. The atoms are otherwise free. A barrier is its top over the starting state. That top wasn't tested for a second unstable direction, so a lower way may lie beside it. The polarisation is half the charge that a reversal moves along c, by Berry phases. Those phases, and the images' and the reversed state's energies, are at (¼, ¼, ¼). The steepest slope is the field along c at which the band's own path would run downhill throughout. Nothing is relaxed in a field, so it only estimates the intrinsic coercive field. Real films switch by nuclei and moving walls, at lower fields. The free path holds no atoms, and its barrier depends on the cell's size. It was searched with PET-MAD, on which its way between the saddles rests. The other methods have only the saddle that is highest in the main one.", "known_errors": ["The checks against measurements give mean differences, for r²SCAN+rVV10 unless another method is named. Our marks were set beforehand. A value's is in brackets, and changes between compositions or stresses have to be within 50% of their size, with 80% going the right way.", "The polarisation by the tetragonal route, against spontaneous ones inferred from Y-doped HfO2 films: 12% off on 3 values (mark 20%). This met our marks.", "That polarisation, against √3 times the remanent one of (111) HfO2 films with Ce, Y or Zr: 2.1 times as large on 5 values (mark 20%); the changes are 46% off; 2 of 2 go the right way. This missed our marks. A remanent value counts only the part of a film that is polar and switches.", "The steepest slope of a uniform reversal's energy against its polarisation, on the route where it's least, against the coercive fields along c of (111) HfO2 films with Ce, Y or Zr: 7.7 times as large on 5 values (mark 50%). This missed our marks. Films switch by nuclei and moving walls.", "Barriers have no measured values. Other dopants weren't checked, nor the effects of vacancies or strain.", "VASP's r²SCAN+rVV10 differs by 4% on 22 barriers (of 74 meV per formula unit on average).", "In undoped crystals, on 24 barriers (of 106 meV per formula unit on average), the differences from the RPA are 5% for r²SCAN+rVV10, 7% for r²SCAN, 5% for PBEsol, 9% for LDA and 12% for HSE06.", "The free path is searched twice, the second time harder, and the lower sound one is kept. ", "Our DFT code warns that the Berry phases' mesh is coarse, but 2×2×4 k-points changed 15 polarisations by 0.3% at most.", "Another quasi-random arrangement of the dopants changed 48 uniform barriers by 11% on average, and 37 meV per formula unit at most."], "starting_state": {"r²SCAN+rVV10": {"a_b_c_A": [5.258, 5.048, 5.082], "volume_per_cation_site_A3": 33.72, "by_element": {"Fe": {"coordination": 5.3, "bond_A": 2.023, "bader_charge_e": 1.88}, "Zr": {"coordination": 6.6, "bond_A": 2.141, "bader_charge_e": 2.69}, "O": {"coordination": 3.4, "bond_A": 2.134, "bader_charge_e": -1.34}}, "mean_anion_shifts_from_fluorite_A": {"tetragonal_along_a": 0.348, "polar_along_c": 0.261, "antipolar_along_c": 0.258}, "moment_muB": 10.0}, "gap_eV": {"r²SCAN+rVV10": 2.18, "HSE06": 3.99}}, "uniform_reversal": {"by the tetragonal structure": {"motion": "The threefold oxygens go back through their fluorite sites, and the same layers end polar.", "barrier_meV_per_formula_unit": {"r²SCAN+rVV10": 34.3, "r²SCAN": 32.2, "PBEsol": 34.4, "HSE06": 31.5}, "polarisation_uC_per_cm2": {"r²SCAN+rVV10": 47.2, "r²SCAN": 44.9, "PBEsol": 48.5, "LDA": 50.2}, "steepest_slope_as_a_field_there_and_back_MV_per_cm": {"r²SCAN+rVV10": [6.7, 4.6], "r²SCAN": [5.8, 3.6], "PBEsol": [6.6, 4.5], "LDA": [9.0, 7.2]}, "reversed_state's_energy_meV_per_formula_unit": {"r²SCAN+rVV10": 24.6, "r²SCAN": 23.1, "PBEsol": 23.6, "LDA": 26.4}, "r²SCAN+rVV10": {"tetragonal_minimum": "yes", "anions'_mean_travel_against_the_cations_A": 0.511, "effective_charge_of_an_anion_over_that_travel_e": -1.98, "images": {"charge_switched_uC_per_cm2": [0.0, 6.2, 12.8, 19.4, 24.6, 45.1, 56.1, 66.3, 76.2, 81.4, 88.0, 94.4], "energy_meV_per_formula_unit": [0.0, 3.9, 12.1, 19.0, 20.9, 14.3, 7.9, 14.9, 28.5, 34.5, 32.9, 27.6, 24.6], "largest_force_left_eV_per_A": 0.08}}, "top": {"r²SCAN+rVV10": {"a_b_c_A": [5.246, 5.075, 5.087], "volume_per_cation_site_A3": 33.86, "by_element": {"Fe": {"coordination": 5.2, "bond_A": 2.025, "bader_charge_e": 1.89}, "Zr": {"coordination": 6.3, "bond_A": 2.132, "bader_charge_e": 2.69}, "O": {"coordination": 3.2, "bond_A": 2.127, "bader_charge_e": -1.34}}, "mean_anion_shifts_from_fluorite_A": {"tetragonal_along_a": 0.319, "polar_along_c": -0.146, "antipolar_along_c": -0.135}, "moment_muB": 10.0}, "gap_eV": {"r²SCAN+rVV10": 2.17, "HSE06": 4.0}}}, "with the layers changing roles": {"motion": "The spacer layers turn polar as the polar ones turn into spacers. Halfway is the Pbcn structure, or the tetragonal one where the antipolar shift vanishes.", "barrier_meV_per_formula_unit": {"r²SCAN+rVV10": 36.1, "r²SCAN": 34.3, "PBEsol": 36.7, "HSE06": 34.4}, "polarisation_uC_per_cm2": {"r²SCAN+rVV10": 47.5, "r²SCAN": 45.3, "PBEsol": 48.6, "LDA": 50.5}, "steepest_slope_as_a_field_there_and_back_MV_per_cm": {"r²SCAN+rVV10": [6.4, 6.1], "r²SCAN": [6.5, 5.7], "PBEsol": [6.2, 6.5], "LDA": [8.3, 6.5]}, "reversed_state's_energy_meV_per_formula_unit": {"r²SCAN+rVV10": 18.0, "r²SCAN": 17.1, "PBEsol": 17.8, "LDA": 20.1}, "antipolar_shift_near_halfway_A": {"r²SCAN+rVV10": 0.02, "r²SCAN": 0.02, "PBEsol": 0.02, "LDA": 0.01}, "r²SCAN+rVV10": {"anions'_mean_travel_against_the_cations_A": 0.516, "effective_charge_of_an_anion_over_that_travel_e": -1.97, "images": {"charge_switched_uC_per_cm2": [0.0, 4.7, 10.2, 15.9, 21.8, 28.3, 35.9, 47.8, 57.6, 65.4, 73.2, 78.5, 84.3, 89.8, 95.1], "energy_meV_per_formula_unit": [0.0, 2.4, 8.8, 16.3, 21.5, 21.9, 17.6, 14.8, 22.6, 31.8, 36.1, 34.1, 27.9, 21.1, 18.0], "largest_force_left_eV_per_A": 0.05}}, "top": {"r²SCAN+rVV10": {"a_b_c_A": [5.244, 5.076, 5.082], "volume_per_cation_site_A3": 33.82, "by_element": {"Fe": {"coordination": 5.0, "bond_A": 2.006, "bader_charge_e": 1.88}, "Zr": {"coordination": 6.3, "bond_A": 2.132, "bader_charge_e": 2.69}, "O": {"coordination": 3.2, "bond_A": 2.125, "bader_charge_e": -1.34}}, "mean_anion_shifts_from_fluorite_A": {"tetragonal_along_a": 0.315, "polar_along_c": -0.128, "antipolar_along_c": 0.123}, "moment_muB": 10.0}, "gap_eV": {"r²SCAN+rVV10": 2.24, "HSE06": 4.05}}}, "across the cation planes": {"motion": "The threefold oxygens go on through a plane of cations, by the Pbcm structure. That moves charge the opposite way to the other two routes.", "barrier_meV_per_formula_unit": {"r²SCAN+rVV10": 116.1, "r²SCAN": 128.3, "PBEsol": 117.8, "LDA": 113.3, "HSE06": 148.6}, "polarisation_uC_per_cm2": {"r²SCAN+rVV10": 67.8, "r²SCAN": 69.2, "PBEsol": 67.3, "LDA": 67.3}, "steepest_slope_as_a_field_there_and_back_MV_per_cm": {"r²SCAN+rVV10": [13.0, 12.3], "r²SCAN": [13.8, 13.0], "PBEsol": [13.2, 12.7], "LDA": [13.7, 13.0]}, "reversed_state's_energy_meV_per_formula_unit": {"r²SCAN+rVV10": 5.6, "r²SCAN": 5.5, "PBEsol": 4.4, "LDA": 4.8}, "r²SCAN+rVV10": {"anions'_mean_travel_against_the_cations_A": 0.722, "effective_charge_of_an_anion_over_that_travel_e": -2.01, "images": {"charge_switched_uC_per_cm2": [0.0, 7.3, 17.5, 31.2, 49.3, 70.5, 87.7, 103.7, 117.0, 127.8, 135.6], "energy_meV_per_formula_unit": [0.0, 6.3, 30.5, 65.3, 98.8, 115.9, 102.6, 71.0, 37.0, 12.9, 5.6], "largest_force_left_eV_per_A": 0.08}}, "top": {"r²SCAN+rVV10": {"a_b_c_A": [5.28, 4.981, 5.006], "volume_per_cation_site_A3": 32.91, "by_element": {"Fe": {"coordination": 5.1, "bond_A": 2.001, "bader_charge_e": 1.84}, "Zr": {"coordination": 6.2, "bond_A": 2.129, "bader_charge_e": 2.67}, "O": {"coordination": 3.1, "bond_A": 2.108, "bader_charge_e": -1.33}}, "mean_anion_shifts_from_fluorite_A": {"tetragonal_along_a": 0.367, "polar_along_c": 0.627, "antipolar_along_c": 0.626}, "moment_muB": 10.0}, "gap_eV": {"r²SCAN+rVV10": 1.88, "HSE06": 3.8}}}}, "easiest_uniform_route": {"r²SCAN+rVV10": "by the tetragonal structure or with the layers changing roles (within 2 meV)", "r²SCAN": "by the tetragonal structure", "PBEsol": "by the tetragonal structure", "HSE06": "by the tetragonal structure"}, "lowest_free_path_found": {"search": "PET-MAD relaxed 14 paths, towards 3 reversed states. The one that was kept, by its r²SCAN+rVV10 top, began as the route by the tetragonal structure, taken as a moving front. It has 2 high summits in PET-MAD, of which r²SCAN+rVV10 refined 1.", "barrier_meV_per_formula_unit": {"r²SCAN+rVV10": 28.7, "r²SCAN": 26.9, "PBEsol": 28.7, "LDA": 29.1, "HSE06": 25.5}, "r²SCAN+rVV10": {"barrier_eV_per_cell": 0.92, "barrier_over_the_lowest_uniform_one": 0.84, "rows_of_oxygen_at_the_top": {"under a fifth of the way": 0, "on their way": 3, "over four fifths of the way": 5}}, "top": {"r²SCAN+rVV10": {"a_b_c_A": [5.25, 5.074, 5.085], "volume_per_cation_site_A3": 33.86, "by_element": {"Fe": {"coordination": 5.3, "bond_A": 2.024, "bader_charge_e": 1.89}, "Zr": {"coordination": 6.4, "bond_A": 2.135, "bader_charge_e": 2.69}, "O": {"coordination": 3.2, "bond_A": 2.129, "bader_charge_e": -1.34}}, "mean_anion_shifts_from_fluorite_A": {"tetragonal_along_a": 0.327, "polar_along_c": -0.16, "antipolar_along_c": -0.152}, "moment_muB": 10.0}, "gap_eV": {"r²SCAN+rVV10": 2.08, "HSE06": 3.89}}}, "changes": {"from": "ZrO2, stress-free", "the barrier to uniform reversal by the tetragonal structure, in meV per formula unit": {"r²SCAN+rVV10": -7.9, "r²SCAN": -8.6, "PBEsol": -7.1, "LDA": -4.0, "HSE06": -9.6, "methods_agree_on_the_sign": "yes"}, "the barrier to uniform reversal with the layers changing roles, in meV per formula unit": "Not compared, as the two cases' bands pass by different structures halfway.", "the barrier to uniform reversal across the cation planes, in meV per formula unit": {"r²SCAN+rVV10": -13.0, "r²SCAN": -14.1, "PBEsol": -17.0, "LDA": -17.4, "HSE06": -15.2, "methods_agree_on_the_sign": "yes"}, "the barrier on the lowest free path found, in meV per formula unit": {"r²SCAN+rVV10": -13.5, "r²SCAN": -13.9, "PBEsol": -12.9, "LDA": -9.2, "HSE06": -15.4, "methods_agree_on_the_sign": "yes", "note": "The two paths differ in kind, as only one has its rows in step at its top."}, "the polarisation that reverses by the tetragonal structure, in μC/cm²": {"r²SCAN+rVV10": -6.5, "r²SCAN": -6.8, "PBEsol": -6.0, "LDA": -6.2, "methods_agree_on_the_sign": "yes"}, "the polarisation that reverses across the cation planes, in μC/cm²": {"r²SCAN+rVV10": 1.3, "r²SCAN": 1.4, "PBEsol": 1.1, "LDA": 1.2, "methods_agree_on_the_sign": "yes"}}, "r²SCAN+rVV10_structure_at_the_top_by_the_tetragonal_structure": {"cell_A": [[10.492, 0.0, 0.0], [0.0, 10.15, 0.0], [0.0, 0.0, 10.174]], "fractional_positions": {"Fe": "0.9925 0.9985 0.0280; 0.2704 0.4971 0.2752", "Zr": "0.0006 0.0053 0.5269; 0.0054 0.2453 0.2676; 0.0149 0.2405 0.7799; 0.9925 0.5054 0.0246; 0.9893 0.5020 0.5197; 0.0026 0.7514 0.2709; 0.9913 0.7442 0.7674; 0.2601 0.0076 0.2799; 0.2671 0.0201 0.7616; 0.2413 0.2422 0.0312; 0.2399 0.2638 0.5120; 0.2575 0.5069 0.7778; 0.2453 0.7308 0.0474; 0.2377 0.7422 0.5247; 0.4868 0.0005 0.0267; 0.4933 0.0018 0.5275; 0.5090 0.2434 0.2796; 0.5153 0.2439 0.7819; 0.4911 0.5003 0.0282; 0.4860 0.5043 0.5293; 0.5067 0.7448 0.2783; 0.5075 0.7441 0.7804; 0.7628 0.0024 0.2782; 0.7677 0.0049 0.7804; 0.7425 0.2361 0.0308; 0.7405 0.2430 0.5260; 0.7573 0.5013 0.2752; 0.7580 0.5003 0.7763; 0.7400 0.7442 0.0291; 0.7366 0.7420 0.5279", "O": "0.1470 0.1176 0.1563; 0.1055 0.1275 0.4012; 0.1505 0.1299 0.6455; 0.1137 0.0945 0.8991; 0.0775 0.3480 0.1075; 0.1601 0.3767 0.3665; 0.0801 0.3598 0.6200; 0.1714 0.3538 0.8706; 0.1467 0.6068 0.1673; 0.0878 0.6426 0.4177; 0.1383 0.6205 0.6584; 0.1062 0.6444 0.9092; 0.0872 0.8538 0.1056; 0.1612 0.8704 0.3801; 0.0979 0.8755 0.6547; 0.3950 0.1328 0.1488; 0.3572 0.1351 0.4016; 0.3987 0.1348 0.6526; 0.3631 0.1397 0.8986; 0.3321 0.3925 0.1264; 0.4106 0.3843 0.3818; 0.3287 0.4006 0.6245; 0.4223 0.3964 0.8694; 0.3960 0.6344 0.1480; 0.3475 0.6313 0.3964; 0.3898 0.6406 0.6492; 0.3540 0.6337 0.9024; 0.3341 0.8895 0.1306; 0.4176 0.8920 0.3745; 0.3352 0.8973 0.6175; 0.3933 0.8870 0.8763; 0.6431 0.1077 0.1512; 0.6071 0.1128 0.4002; 0.6497 0.1106 0.6509; 0.6107 0.1077 0.9018; 0.5826 0.3504 0.1213; 0.6649 0.3534 0.3703; 0.5785 0.3520 0.6206; 0.6730 0.3507 0.8731; 0.6433 0.6107 0.1483; 0.6000 0.6122 0.3996; 0.6386 0.6112 0.6502; 0.6041 0.6120 0.8990; 0.5807 0.8514 0.1186; 0.6662 0.8551 0.3735; 0.5833 0.8533 0.6242; 0.6652 0.8559 0.8719; 0.8952 0.1249 0.1440; 0.8576 0.1373 0.3968; 0.9002 0.1305 0.6476; 0.8604 0.1461 0.8925; 0.8348 0.3882 0.1215; 0.9141 0.3938 0.3690; 0.8281 0.3921 0.6196; 0.9273 0.4039 0.8628; 0.8943 0.6301 0.1471; 0.8468 0.6372 0.3937; 0.8870 0.6305 0.6451; 0.8522 0.6372 0.8962; 0.8375 0.8799 0.1343; 0.9178 0.8961 0.3791; 0.8433 0.8810 0.6320; 0.9256 0.8971 0.8797"}}, "run_times": ["tighter r²SCAN+rVV10 relaxations of the phases in our DFT code, 12 runs (95 atoms): 72 to 292 s each on 8 vCPUs (AMD EPYC, Intel Xeon).", "one route's r²SCAN+rVV10 relaxations and elastic bands in our DFT code, with starts and steps from PET-MAD, 3 runs (95 atoms): 1,200 to 2,615 s each on 8 vCPUs (AMD EPYC).", "a search for paths with PET-MAD, and its r²SCAN+rVV10 saddles in our DFT code, 2 runs (95 atoms): 1,550 to 1,914 s each on 16 vCPUs (AMD EPYC 9755, Intel Xeon).", "r²SCAN+rVV10 single points in our DFT code, with a search for lower electronic states and Bader charges (95 atoms): 1,237 s on 16 vCPUs (AMD EPYC).", "the phases, bands and saddle relaxed again in r²SCAN, in our DFT code, with steps from PET-MAD (95 atoms): 10,625 s on 8 vCPUs (Intel Xeon).", "tighter r²SCAN relaxations of the phases in our DFT code (95 atoms): 955 s on 8 vCPUs (AMD EPYC).", "r²SCAN single points in our DFT code, with a search for lower electronic states (95 atoms): 2,908 s on 8 vCPUs (AMD EPYC 9755).", "the phases, bands and saddle relaxed again in PBEsol, in our DFT code, with steps from PET-MAD (95 atoms): 7,906 s on 8 vCPUs (Intel Xeon).", "tighter PBEsol relaxations of the phases in our DFT code (95 atoms): 785 s on 8 vCPUs (AMD EPYC).", "PBEsol single points in our DFT code, with a search for lower electronic states (95 atoms): 861 s on 8 vCPUs (AMD EPYC).", "the phases, bands and saddle relaxed again in LDA, in our DFT code, with steps from PET-MAD (95 atoms): 6,742 s on 8 vCPUs (Intel Xeon).", "tighter LDA relaxations of the phases in our DFT code (95 atoms): 990 s on 8 vCPUs (Intel Xeon).", "LDA single points in our DFT code, with a search for lower electronic states (95 atoms): 1,992 s on 8 vCPUs (Intel Xeon).", "HSE06 single points in our DFT code, with a search for lower electronic states, 2 runs (95 atoms): 24 to 160 s each on one H100.", "r²SCAN+rVV10 single points in our DFT code, with a search for lower electronic states and Berry phases (95 atoms): 5,001 s on 16 vCPUs (Intel Xeon).", "r²SCAN single points in our DFT code, with a search for lower electronic states and Berry phases (95 atoms): 14,129 s on 8 vCPUs (Intel Xeon).", "PBEsol single points in our DFT code, with a search for lower electronic states and Berry phases (95 atoms): 3,640 s on 8 vCPUs (AMD EPYC).", "LDA single points in our DFT code, with a search for lower electronic states and Berry phases (95 atoms): 7,632 s on 8 vCPUs (Intel Xeon).", "r²SCAN+rVV10 single points in our DFT code, with a search for lower electronic states, 2 runs (95 atoms): 431 to 606 s each on 16 vCPUs (AMD EPYC 9755, Intel Xeon)."]}